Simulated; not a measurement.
{"film": "amorphous Ta₂O₅", "guest": "Ti", "charge": "+2", "method": "Plane-wave PAW DFT in our DFT code, at Γ, in fixed periodic cells with one added atom of the guest. Many starts were proposed by a learned potential, and r²SCAN found every structure here, with a cutoff of 330 eV, coarse grids and a held total spin. Energies are single points at those structures, with a free spin and the program's search for lower electronic states, in r²SCAN, r²SCAN+rVV10 and PBEsol at 570 eV, and in HSE06 and DD-PBE0 at 510 eV. (The cutoffs are smooth, and the program's warnings quote their upper ends, 10% higher.) Another method may prefer another site, spin or path than r²SCAN's. DD-PBE0 is PBE0 with 1/ε∞ of exact exchange, here 0.23. A full shell with a wide gap was tested for a magnetic state only in r²SCAN. There is no spin–orbit coupling, and no thermal or zero-point term. A cell's highest filled and lowest empty Kohn–Sham levels are given where they lie at the guest, shifted for its images, which can put them outside the gap.", "cells": "The film is modelled by 6 periodic cells, with no surface, which were chosen from 8 for a low energy and a wide gap. First the learned potential PET-MAD-S 1.6 quenched them from the melt at a median rate of about 70 K/ps, with springs to keep hot anions from pairing. r²SCAN, in an earlier build of our DFT code, then aged each by keeping whichever of over 100 local disturbances lowered it, and r²SCAN+rVV10 relaxed it to zero stress. This record uses 3 of them.", "check_against_measurements": "This film and charge haven't been checked. In the method's main check, which it missed, singly charged ions' barriers in SiO₂ and As₂Se₃ were about a quarter too low. Six looser comparisons were from 56% too low to 31% too high, and four disputed or doubtful measurements were missed by factors of 2 to 9.", "known_errors": "Cells' barriers scatter by a median 21% of their mean. A missed chain leaves a barrier too high, and a missed site too low. Searched twice as hard from another seed, 11 barriers under 2.8 eV moved by a mean of 7% (37% at worst). Higher ones are usually too high: 11 moved by a mean of 12% (39% at worst), mostly downwards. The RPA, at r²SCAN's structures, differed from 113 full shells' barriers by a mean of 4%, and VASP's r²SCAN from 14 barriers by 1%. In cells four times as large, 9 barriers at charge +1 moved by a mean of 1.4%, and 3 other saddles weren't found again. Real films have rarer and deeper traps, and other defects, than a few small cells do.", "film_alone": {"atoms_in_a_cell": {"O": 75, "Ta": 30}, "density_g_per_cm3": 7.82, "r²SCAN_permittivity_at_Γ_as_a_median_of_three_cells": {"static": 22.33, "optical": 4.35}, "gap_at_Γ_eV": {"r²SCAN": 3.74, "r²SCAN+rVV10": 3.73, "PBEsol": 3.27, "HSE06": 4.81, "DD-PBE0": 5.39}}, "definitions": "A cell's barrier is the highest top on the lowest chain of hops found that takes the guest from its lowest site to a site at least 10 Å away, and counts from the lowest site. The search, in r²SCAN, pulled the guest from the low sites in many directions, ran elastic bands between some of them, converged the saddles that mattered, and relaxed to both sides of each. The other methods were run only at the first site and r²SCAN's one or two highest tops, so they can miss their own highest. It's that atom's own barrier, with no field and no other defect. The charge is the whole cell's, and the barrier has no correction for its images. The film's strain energy is that of its atoms as they stand, with the guest taken away, over the untouched film. Its lasting change compares the last site with the first, each emptied and relaxed. Two of the film's atoms count as bonded up to 0.33 Å over their covalent radii's sum, unless both are Si, Ge, B or P and they share two or more N, O or C neighbours. A bond is listed as broken or made only if their distance also changes by over 0.5 Å, and a metal's contacts with metals, Si or Ge aren't listed.", "methods_spread_percent_of_r²SCAN's": 4, "methods_agree_on_the_cells'_order": false, "rates": {"about": "log₁₀ of the rate a second of such a move, from each method's mean barrier, with an assumed prefactor of 10¹³ a second, no field, and the film and the charge unchanged. An error of 0.2 eV is 1.5 powers of ten at 400 °C.", "100 °C": {"r²SCAN": -11.2, "r²SCAN+rVV10": -11.2, "PBEsol": -12.3, "HSE06": -11.7, "DD-PBE0": -11.6, "r²SCAN's_slowest_and_fastest_cells": [-13.4, -8.9]}, "400 °C": {"r²SCAN": -0.4, "r²SCAN+rVV10": -0.4, "PBEsol": -1.0, "HSE06": -0.7, "DD-PBE0": -0.6, "r²SCAN's_slowest_and_fastest_cells": [-1.6, 0.9]}}, "by_cell": {"cell 1": {"search": "195 pulls and 5 bands met 77 sites and 16 converged saddles, in 4,907 force calls, of which the last 3,807 gained little or nothing.", "r²SCAN": {"lowest_site": {"film's_bonds_changed": "none", "guest's_Bader_charge_e": 1.86, "cell's_moment_μB": 2.0, "guest's_Hirshfeld_moment_μB": 1.21, "highest_filled_level": {"over_the_film's_valence_edge_eV": 2.91, "share_on_the_guest": 0.71}, "film's_strain_energy_eV": 2.63, "atoms_within_3.6_Å_of_the_guest_xyz": "O 0.59 1.47 1.20; O -1.09 -1.30 -1.16; O -0.48 -0.62 1.94; O 1.32 -1.67 -0.06; O 1.22 1.37 -1.23; O -1.26 1.76 -0.75; Ta 0.65 -1.95 -1.89; Ta 0.37 2.96 -0.15; Ta 0.61 0.79 2.98; O 1.38 -0.66 -2.92; Ta -2.42 -1.11 2.27; O -2.60 0.81 2.27"}, "highest_top": {"distance_from_the_lowest_site_Å": 5.4, "film's_bonds_changed_since_then": "none", "neighbours_Å": "O 2.00, O 2.01, O 2.03, O 2.08, O 2.50, O 2.69", "guest's_Bader_charge_e": 1.81, "cell's_moment_μB": 2.0, "guest's_Hirshfeld_moment_μB": 1.21, "highest_filled_level": {"over_the_film's_valence_edge_eV": 2.41, "share_on_the_guest": 0.54}, "film's_strain_energy_eV": 2.63}, "hops": [{"top_eV": 1.12, "next_site_eV": 0.3, "guest_moves_Å": 2.0, "film's_largest_move_Å": 0.5}, {"top_eV": 1.31, "neighbours_at_the_top_Å": "O 1.92, O 1.97, O 2.02, O 2.19, O 2.66", "next_site_eV": 0.96, "guest_moves_Å": 3.4, "film's_largest_move_Å": 0.6, "lesser_sites_passed": 2}, {"top_eV": 1.38, "top_is": "the highest point of a pull or a band, as no saddle converged", "next_site_eV": 0.76, "neighbours_there_Å": "O 2.02, O 2.14, O 2.16, O 2.30, O 2.32", "guest_moves_Å": 1.9, "film's_largest_move_Å": 0.4, "lesser_sites_passed": 1}, {"top_eV": 1.62, "neighbours_at_the_top_Å": "O 2.00, O 2.01, O 2.03, O 2.08, O 2.50, O 2.69", "next_site_eV": 0.74, "guest_moves_Å": 4.8, "film's_largest_move_Å": 0.4, "lesser_sites_passed": 2}, {"top_eV": 1.33, "neighbours_at_the_top_Å": "O 1.95, O 2.01, O 2.04, O 2.35, O 2.38, O 2.76", "next_site_eV": 0.67, "neighbours_there_Å": "O 1.99, O 2.07, O 2.08, O 2.11, O 2.15, O 2.17", "guest_moves_Å": 3.1, "film's_largest_move_Å": 0.4, "lesser_sites_passed": 2}, {"top_eV": 1.3, "neighbours_at_the_top_Å": "O 1.98, O 1.98, O 2.02, O 2.14, O 2.23, O 2.54, O 2.78", "next_site_eV": 0.3, "guest_moves_Å": 2.4, "film's_largest_move_Å": 0.4}], "film's_bonds_changed_at_the_end": "none", "lasting_change_in_the_film_eV": 0.0}}, "cell 3": {"search": "9 paths that a learned potential proposed, 254 pulls and 14 bands met 114 sites and 37 converged saddles, in 9,737 force calls, of which the last 3,997 gained little or nothing.", "r²SCAN": {"first_site": {"film's_bonds_changed": "none", "guest's_Bader_charge_e": 1.89, "cell's_moment_μB": 2.0, "guest's_Hirshfeld_moment_μB": 1.16, "highest_filled_level": {"over_the_film's_valence_edge_eV": 3.12, "share_on_the_guest": 0.56}, "film's_strain_energy_eV": 2.5}, "highest_top": {"distance_from_the_lowest_site_Å": 10.4, "film's_bonds_changed_since_then": "none", "neighbours_Å": "O 2.11, O 2.13, O 2.14, O 2.15, O 2.78", "guest's_Bader_charge_e": 1.68, "cell's_moment_μB": 2.0, "guest's_Hirshfeld_moment_μB": 1.59, "highest_filled_level": {"over_the_film's_valence_edge_eV": 2.39, "share_on_the_guest": 0.69}, "film's_strain_energy_eV": 2.23}, "hops": [{"top_eV": 1.47, "next_site_eV": 0.57, "guest_moves_Å": 2.6, "film's_largest_move_Å": 0.8}, {"top_eV": 1.78, "top_is": "the highest point of a pull or a band, as no saddle converged", "neighbours_at_the_top_Å": "O 1.93, O 1.94, O 1.98, O 1.99", "next_site_eV": 1.19, "neighbours_there_Å": "O 2.03, O 2.10, O 2.10, O 2.14, O 2.18, O 2.23", "guest_moves_Å": 2.3, "film's_largest_move_Å": 0.5, "lesser_sites_passed": 1}, {"top_eV": 1.64, "neighbours_at_the_top_Å": "O 1.95, O 1.97, O 2.00", "next_site_eV": 0.68, "neighbours_there_Å": "O 1.99, O 2.04, O 2.09, O 2.10, O 2.12", "guest_moves_Å": 4.1, "film's_largest_move_Å": 0.6, "lesser_sites_passed": 3}, {"top_eV": 1.85, "next_site_eV": 0.87, "neighbours_there_Å": "O 1.98, O 2.01, O 2.03, O 2.08, O 2.12", "guest_moves_Å": 4.0, "film's_largest_move_Å": 1.0, "lesser_sites_passed": 2}, {"top_eV": 1.84, "next_site_eV": 1.13, "neighbours_there_Å": "O 2.09, O 2.13, O 2.15, O 2.15, O 2.16, O 2.17", "guest_moves_Å": 3.0, "film's_largest_move_Å": 0.7, "lesser_sites_passed": 1}, {"top_eV": 1.95, "neighbours_at_the_top_Å": "O 2.11, O 2.13, O 2.14, O 2.15, O 2.78", "next_site_eV": 1.67, "neighbours_there_Å": "O 2.11, O 2.15, O 2.19, O 2.30, O 2.33", "guest_moves_Å": 3.2, "film's_largest_move_Å": 0.9, "lesser_sites_passed": 4}], "film's_bonds_changed_at_the_end": "none", "lasting_change_in_the_film_eV": 0.0}}}, "doubts": ["Some of these results are doubtful; see the notes after them."], "notes_on_the_results": {"doubts": ["At the lowest site in cell 1, in PBEsol, much of the spin lies in the film, away from the guest.", "At the lowest site in cell 2, in r²SCAN, r²SCAN+rVV10, PBEsol, HSE06 and DD-PBE0, an electron lies in the film, away from the guest.", "At the lowest site in cell 2, the state in HSE06 and DD-PBE0 has a moment of about 0 μB, but the structure was found with 2.", "At the highest top in cell 2, in r²SCAN, r²SCAN+rVV10, PBEsol, HSE06 and DD-PBE0, much of the spin lies in the film, away from the guest.", "At the lowest site in cell 3, in PBEsol, much of the spin lies in the film, away from the guest."]}, "run_times": ["further relaxations at one charge, in r²SCAN at the searches' cutoff, in our DFT code, 3 runs (106 atoms): 158 to 172 s each on one H100.", "a stretch of the search for hops, in r²SCAN at the searches' cutoff, in our DFT code, 8 runs (106 atoms): 847 to 1,883 s each on one H100.", "single points in r²SCAN, with the search for lower states, in our DFT code, 10 runs (105 to 106 atoms): 155 to 1,959 s each on 8 vCPUs (AMD EPYC 9755).", "single points in r²SCAN, then r²SCAN+rVV10, then PBEsol, with the search for lower states, in our DFT code, 8 runs (106 atoms): 411 to 685 s each on 8 vCPUs (AMD EPYC 9755).", "single points in HSE06, then DD-PBE0, with the search for lower states, in our DFT code, 8 runs (106 atoms): 47 to 87 s each on one H100.", "relaxations of the film with the guest taken out, in r²SCAN at the searches' cutoff, in our DFT code, 4 runs (105 atoms): 194 to 416 s each on 4 vCPUs (AMD EPYC 9755).", "searches for saddles and their ends with a learned potential, and not DFT, 4 runs (106 atoms): 545 to 744 s each on one shared H100.", "saddles from proposed paths, in r²SCAN at the searches' cutoff, in our DFT code, 2 runs (106 atoms): 362 to 375 s each on one H100.", "bands that could complete a lower chain, in r²SCAN at the searches' cutoff, in our DFT code, 3 runs (106 atoms): 85 to 134 s each on one H100."]}